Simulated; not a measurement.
{"formula": "Sr2YAlTe5", "space_group": "Cmc2_1", "property": "point defect", "of": {"defect": "Y vacancy"}, "method": {"name": "HSE06 supercell at one k-point, with the atoms held where r²SCAN+rVV10 left them after a search in PBEsol, and corrected for its size", "program": "VASP 6.6.1, with our DFT code for the band gap and the permittivities, and pydefect 0.10.1 for the correction", "known_error": "This sort of defect wasn't checked systematically, but donors' levels deeper than 0.1 eV were 0.3 eV from measured ones on average, and anion vacancies' 0.5 eV; it binds localised holes less deeply than our study in r²SCAN, by up to 2 eV in the widest gaps."}, "notes": ["Charges from +3 to −3 were calculated, in a supercell of 54 atoms whose images lie 11.9 Å apart. There, at one mean-value k-point, away from Γ, VASP relaxed 55 defect structures with PBEsol, and then, with r²SCAN+rVV10, the best at each charge that the defect held. A relaxation stops, often at its first step in the second functional, once it is predicted to gain under 4 meV more in the first or 8 meV in the second, and that gain is counted. One that runs out of steps may have up to 50 meV left. The size correction (after Kumagai and Oba) uses a static permittivity of 13.4 to 14.5 by axis.", "The remaining notes are on the crystal's structure and ground state.", "The gap in r²SCAN+rVV10 is typically 20 to 30% too narrow, by our tests.", "With spin–orbit coupling a gap in r²SCAN+rVV10 is usually too narrow, so it needn't be nearer the real one than the gap without."], "caution": "Some of these results are doubtful; see the notes after them.", "structure": {"cell": {"a": 4.361, "b": 19.802, "c": 13.788}, "sites": [["Sr", "4a", 0, 0.1196, 0], ["Sr", "4a", 0, 0.1237, 0.3566], ["Y", "4a", 0, 0.2044, 0.6563], ["Al", "4a", 0, 0.4393, 0.255], ["Te", "4a", 0, 0.0429, 0.6451], ["Te", "4a", 0, 0.2945, 0.0046], ["Te", "4a", 0, 0.3124, 0.3172], ["Te", "4a", 0, 0.3554, 0.6767], ["Te", "4a", 0, 0.5014, 0.4177]], "relaxed_in": "r²SCAN+rVV10", "starting_structure": "a calculated one from the Alexandria database"}, "values": {"host_band_gap_eV": 1.76, "stable_charges": null, "transition_levels": [{"charges": "+1/-1", "above_valence_band_eV": null, "below_conduction_band_eV": null}, {"charges": "-1/-3", "above_valence_band_eV": 1.12, "below_conduction_band_eV": 0.65}]}, "ground_state": {"method": "r²SCAN+rVV10", "program": "our DFT code", "energy_above_hull_meV_per_atom": 9, "magnetic_order": "none"}, "notes_on_the_results": {"notes": ["VASP then ran HSE06 on five of the defect's structures and on the perfect cell, with the atoms held. Those are the states that were stable in r²SCAN or might become so, and the hybrid hasn't tested any other charge. The valence-band top is the perfect cell's highest level, moved by r²SCAN's step from its k-point to the true top, and the gap of 1.8 eV is HSE06's by our DFT code. These values leave out spin–orbit coupling, which narrows the ground state's gap by 0.24 eV.", "As the Fermi level rises through the gap, the defect's charge seems to go from +1 to −1, then −3. (+1/−1) isn't settled: at a charge of 0, its hole might trap itself in so polar a crystal, and no distortion that would trap it was calculated. Whatever that state's energy, the charges +1 and −1 cross 0.62 eV above the valence-band top and 1.14 eV below the conduction-band bottom, so the acceptor level is at least that deep. The charge of +1 may not be stable at all, since the state at a charge of 0 may lie lower. (−1/−3) lies 1.12 eV above the valence-band top and 0.65 eV below the conduction-band bottom. It takes more than one electron at once (negative U), and there the charge −2 lies 0.19 eV higher.", "Counting from the valence-band top, the study from r²SCAN+rVV10's energies, in the same gap, has (+1/−1) unsettled at 0.59 eV; (−1/−2) unsettled at 0.88 eV; (−2/−3) at 1.18 eV. That study's energy at a charge of −2 isn't plain r²SCAN's, whose self-interaction tends to spread a carrier. The trapped hole's energy is taken from its orbital, as calculated in the same structure without that carrier.", "At a charge of −3, its 6 nearest Te (at first 3.00 to 3.20 Å away) move about 0.1 Å outwards. At a charge of −1, one Te atom nearby moves 1.4 Å towards the site, and then has 1 Al at 2.68 Å, 1 Te at 2.80 Å and 1 Y at 3.11 Å. At a charge of +1, one Te atom nearby moves 2.6 Å, into the empty site, and then has 4 Te at 2.96 to 3.07 Å.", "With self-interaction taken out, the study in r²SCAN traps a hole 1.18 eV from the valence-band top, at a charge of −2. Methods can differ by half an eV or more on such a carrier, even on one structure.", "At a charge of −1 at least one starting structure didn't settle, or rearranged the whole cell, and is left out. At a charge of −1 or above, the vacancy's holes can bond the anions around it in many ways. So further starting structures brought those anions together, or moved one towards the empty site. The most promising new structures, if any, were also relaxed in r²SCAN+rVV10, and count where it finds them clearly lower. A still lower one isn't ruled out.", "At a charge of +1 it has in effect become Te on Y's site beside a vacancy of Te. No barrier to that change was calculated, so a plain vacancy may persist, with other levels. Only the nearest neighbours are listed, so longer bonds may be left out."]}, "run_times": {"this_property": ["Our DFT code, r²SCAN single point, 2 runs (18 atoms): 27 s (20 k-points) and 69 s (80 k-points) on 4 vCPUs (AMD EPYC).", "Our DFT code, r²SCAN single point with band energies (18 atoms, 20 k-points, bands at 54 k-points): 29 s on 16 vCPUs (AMD EPYC).", "Our DFT code, r²SCAN single point with band energies, 3 runs (18 atoms): from 31 s (20 k-points, bands at 10 k-points) to 64 s (60 k-points, bands at 4 k-points) on 4 vCPUs, summing to 2.1 min.", "Our DFT code, HSE06 single point (18 atoms, 24 k-points): 4.6 min on 32 vCPUs (Intel Xeon).", "Our DFT code, r²SCAN DFPT Γ-point phonons, permittivity and Born charges with their ground state (18 atoms, 24 k-points, 162-point k-mesh for the density and further k-points of its own for the field's response): 4.7 min on 16 vCPUs (Intel Xeon).", "pydefect, finite-size charge corrections, 73 runs: 2 to 4 s each on 4 vCPUs, summing to 3.0 min.", "Its runs, timed or not, include those on the perfect crystal, and the semilocal search for the defect's structures."]}}